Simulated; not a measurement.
{"formula": "C12H5Cl5", "space_group": "P-1", "property": "refractive index and optical absorption", "method": {"name": "r²SCAN+rVV10 by independent particles, moved to HSE06's gap, without excitons, local fields, phonons or spin–orbit coupling", "program": "dft", "known_error": "In our tests on three crystals of molecules or rare-gas atoms the refractive index was 6 to 9% too high, partly because their relaxed cells are denser than the measured ones."}, "notes": ["Local fields, which are strong in a molecule or a molecular ion, would lower the index most along its bonds, and can halve the birefringence.", "The onsets rest on HSE06's gap, which is too narrow in such crystals, and leave out excitons, which lower a real edge and so take back much of that error, or reverse it. In our two tests, that gap lay 0.3 and 0.4 eV above the measured edge of absorption.", "Coordinates of k are in the reciprocal axes of the conventional cell.", "The remaining notes are on the crystal's structure and ground state.", "In a crystal of molecules, the gap in r²SCAN+rVV10 was typically 35 to 45% narrower than by G₀W₀ in our tests."], "structure": {"cell": {"a": 6.651, "b": 7.866, "c": 11.992, "alpha": 89.87, "beta": 76.73, "gamma": 84.56}, "sites": [["C", "2i", 0.0493, 0.1875, 0.2838], ["C", "2i", 0.0487, 0.2269, 0.4855], ["C", "2i", 0.1399, 0.1183, 0.1666], ["C", "2i", 0.1432, 0.1586, 0.3762], ["C", "2i", 0.1441, 0.677, 0.4974], ["C", "2i", 0.1414, 0.7129, 0.6959], ["C", "2i", 0.1581, 0.2301, 0.075], ["C", "2i", 0.1921, 0.9431, 0.1459], ["C", "2i", 0.2289, 0.1648, 0.9641], ["C", "2i", 0.2386, 0.6472, 0.5882], ["C", "2i", 0.2591, 0.8832, 0.0336], ["C", "2i", 0.2797, -0.0085, 0.9411], ["H", "2i", 0.1178, 0.366, 0.0901], ["H", "2i", 0.1754, 0.8543, 0.2156], ["H", "2i", 0.2162, 0.6893, 0.7667], ["H", "2i", 0.3348, 0.9428, 0.8542], ["H", "2i", 0.388, 0.5732, 0.5745], ["Cl", "2i", 0.1708, 0.199, 0.5964], ["Cl", "2i", 0.2533, 0.3024, 0.8497], ["Cl", "2i", 0.2664, 0.5932, 0.3633], ["Cl", "2i", 0.3155, 0.6656, 0.0061], ["Cl", "2i", 0.3838, 0.0449, 0.357]], "relaxed_in": "r²SCAN+rVV10", "starting_structure": "a measured one from the Crystallography Open Database"}, "values": {"refractive_index_at_long_wavelengths": 1.85, "electronic_permittivity": 3.43, "refractive_index_at_589_nm": 1.91, "refractive_index_at_589_nm_by_polarisation": {"at 34° from a": 1.67, "at 45° from b": 1.96, "at 28° from c": 2.08}, "birefringence_at_long_wavelengths": 0.352, "birefringence_at_589_nm": 0.405, "abbe_number": 20, "onset_of_direct_absorption_at_1_per_μm_eV": 4.47, "onset_above_band_gap_eV": 0.11, "onset_of_direct_absorption_at_10_per_μm_eV": 4.47, "direct_absorption_at_589_nm_per_μm": 0, "efficiency_of_an_ideal_solar_cell_0.5_μm_thick_by_direct_absorption_percent": 0.0}, "ground_state": {"method": "r²SCAN+rVV10", "program": "dft", "energy_above_hull_meV_per_atom": 226, "magnetic_order": "none"}, "notes_on_the_results": {"notes": ["Every transition is moved up by 0.73 eV, which makes the least direct gap 4.47 eV, as in HSE06. The band gap in HSE06 is 4.36 eV, and without phonons nothing is absorbed between the two.", "The transition across r²SCAN+rVV10's least direct gap, at a point near k = (0.31, 0.17, 0.5), is allowed: its Kane energy 2|p|²/m is 1.08 eV, as a mean over polarisations.", "Some polarisation reaches 1 per μm at 4.47 eV, and at 4.59 eV all of them do, a spread of 0.12 eV. The first polarisation lies at 33° from c and the last at 42° from b, 87° apart.", "Up to 11 eV, the mean ε₂, smoothed by 0.1 eV, has peaks of 4.8 at 5.0 eV, 4.7 at 5.5 eV, 3.1 at 6.1 eV and 1.2 at 7.4 eV.", "The remaining notes are on the crystal's structure and ground state.", "Its volume ends 5% smaller than in the measured structure from which it began. The calculation leaves out thermal and zero-point expansion."]}, "run_times": {"this_property": ["HSE06 single point with band energies (44 atoms, 12 k-points, bands at 8 k-points): 43 s on 32 vCPUs (Intel Xeon).", "r²SCAN+rVV10 single point with independent-particle optics (44 atoms, 30 k-points, 218 bands, k·p interpolation between the k-points): 24 s on 16 vCPUs (AMD EPYC).", "r²SCAN+rVV10 single point with independent-particle optics (44 atoms, 30 k-points, 1 k-point for the optics, 75 empty bands): 26 s on 16 vCPUs (AMD EPYC).", "Together these used 36 vCPU-minutes."]}}